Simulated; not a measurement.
{"material": "PdCu on α-Ga₂O₃(0001)", "family": "contacts to zinc oxide and gallium oxide", "design": {"semiconductor": "alpha-Ga2O3", "face": "(0001)", "contact": "PdCu"}, "name": "PdCu on α-Ga₂O₃(0001)", "semiconductor": "alpha-Ga2O3", "semiconductor_face": "(0001)", "contact": "PdCu", "contact_structure": "relaxed from COD 9008813", "contact_space_group": "Pm-3m", "spin": "none, so any magnetic order is left out", "terminating_element": null, "segregated_element": null, "method": "Periodic cells of alternating semiconductor and contact, each with two interfaces and its own orientation of the contact, which takes the strain. The learned potential PET-MAD chose each cell's endings and arrangement. Our DFT code then relaxed all but the semiconductor's middle in r²SCAN (PAW, 480 eV). A barrier joins r²SCAN's Fermi level to the bulk's HSE06 band edges through the electrostatic potential in that middle, with spin–orbit coupling in the valence edge. It and the interface energy are means of the cell's two interfaces. The interface energy is against the bulk semiconductor and the strained contact, whose strain energy is the learned potential's, at the chemical potentials given, and against the pure element for any added atoms. A relaxation has settled once its forces are under 0.12 eV/Å and the next step promises under 0.03 eV, or once they are under 0.35 eV/Å and two steps have gained under 0.03 eV.", "check_against_measurements": {"summary": "This method failed its comparison with measurements on such contacts. Against published electron barriers of 28 contacts on ZnO and β-Ga₂O₃, it was 0.57 eV off (root mean square), and 0.28 eV too low on average. The difference between two contacts was 0.75 eV off, which is worse than the 0.25 eV of predicting none, as it makes barriers vary with the metal far more than measured ones do. Compounds and interface energies are unchecked. That comparison came before the search was made to favour stoichiometric faces, and a rerun of most of its cases was still worse than predicting none. The calculated gaps of ZnO and β-Ga₂O₃ are only 2.50 and 4.19 eV, against a measured 3.35 (as quoted in Allen's thesis, University of Canterbury, 2008) and 4.88 (as quoted by Mock et al., Physical Review B 96, 245205, 2017), so hole barriers are probably too low. So these values are this method's, and aren't known to be a real contact's.", "properties": {}}, "notes": ["with one cell, the barrier is that of the arrangement found, and another search could give a different one", "every interface is clean and at 0 K; the search lets the outer 3 to 4 Å of each crystal mix, which for a reactive metal can take up most or all of the contact, as that may be only 11 Å thick", "the search is short and can miss the lowest arrangement, and the barriers have no image lowering or band bending", "the k-mesh is shifted to leave out the zone's centre, so states at a band's very edge aren't sampled; a negative barrier means that the Fermi level lies in the band, and its size is rough", "VASP supplied the band edges' small steps from the k-mesh to the true extrema, and the spin–orbit shift"], "electron_barrier_eV": 1.9, "hole_barrier_eV": 2.73, "hse06_band_gap_eV": 4.62, "interface_energy_J_per_m2": 1.75, "values_are": "means over the cells", "cells_without_a_result": 0, "barrier_standard_error_eV": 0.27, "barrier_standard_error_is": "from the 0.27 eV by which such a contact's cells usually scatter", "chemical_potentials_against_the_elements_eV": {"Ga": -2.59, "O": -1.72, "Pd": -0.13, "Cu": -0.13}, "cells": [{"contact_face": "(111)", "contact_strains_percent": [2.4, 2.4], "area_angstrom2": 64.5, "formula": "Cu31Ga60O90Pd28", "electron_barrier_eV": 1.9, "hole_barrier_eV": 2.73, "interface_energy_J_per_m2": 1.75, "rough_electron_barriers_at_the_semiconductors_upper_and_lower_faces_from_the_field_in_its_middle_eV": [1.81, 1.98], "k_mesh": [4, 4, 1], "largest_force_eV_per_angstrom": 0.095, "relaxation_settled": true, "thickest_mixed_layer_angstrom": 0.0, "contact_atoms": 59, "contact_atoms_over_3.6_angstrom_from_the_semiconductors": 35, "structure_from_the_learned_potential": {"lattice_angstrom": [[0.0, 8.633, 0.0], [-7.476, -4.317, 0.0], [-1.29, -4.531, 35.413]], "species": ["Pd", "Pd", "Pd", "Pd", "Cu", "Cu", "Cu", "Cu", "Pd", "Pd", "Pd", "Pd", "Cu", "Cu", "Cu", "Ga", "Ga", "Ga", "O", "O", "O", "O", "O", "O", "O", "O", "O", "Ga", "Ga", "Ga", "Ga", "Ga", "Ga", "O", "O", "O", "O", "O", "O", "O", "O", "O", "Ga", "Ga", "Ga", "Ga", "Ga", "Ga", "O", "O", "O", "O", "O", "O", "O", "O", "O", "Ga", "Ga", "Ga", "Ga", "Ga", "Ga", "O", "O", "O", "O", "O", "O", "O", "O", "O", "Ga", "Ga", "Ga", "Ga", "Ga", "Ga", "O", "O", "O", "O", "O", "O", "O", "O", "O", "Ga", "Ga", "Ga", "Ga", "Ga", "Ga", "O", "O", "O", "O", "O", "O", "O", "O", "O", "Ga", "Ga", "Ga", "Ga", "Ga", "Ga", "O", "O", "O", "O", "O", "O", "O", "O", "O", "Ga", "Ga", "Ga", "Ga", "Ga", "Ga", "O", "O", "O", "O", "O", "O", "O", "O", "O", "Ga", "Ga", "Ga", "Ga", "Ga", "Ga", "O", "O", "O", "O", "O", "O", "O", "O", "O", "Ga", "Ga", "Ga", "Ga", "Ga", "Ga", "O", "O", "O", "O", "O", "O", "O", "O", "O", "Ga", "Ga", "Ga", "Cu", "Cu", "Cu", "Cu", "Pd", "Pd", "Pd", "Pd", "Cu", "Cu", "Cu", "Cu", "Pd", "Pd", "Pd", "Pd", "Cu", "Cu", "Cu", "Cu", "Pd", "Pd", "Pd", "Pd", "Cu", "Cu", "Cu", "Cu", "Pd", "Pd", "Pd", "Pd", "Cu", "Cu", "Cu", "Cu", "Pd", "Pd", "Pd", "Pd", "Cu", "Cu", "Cu", "Cu"], "cartesian_positions_angstrom": [[-6.271, 5.006, -13.114], [-6.226, 0.697, -13.214], [-2.498, 2.914, -13.21], [-2.508, 7.197, -12.684], [-1.313, 0.759, -12.2], [-4.987, -1.484, -12.083], [-1.22, 5.081, -12.124], [-4.988, 2.864, -12.175], [-0.011, 2.894, -11.81], [-3.693, 4.98, -11.303], [-3.808, 0.701, -11.344], [0.003, 7.3, -11.354], [-6.203, -3.374, -10.678], [-6.402, 0.689, -10.756], [-2.357, 2.762, -10.745], [-2.486, -1.441, -9.789], [-4.979, 2.88, -9.692], [-7.481, -1.429, -9.376], [-3.399, 5.716, -9.078], [-3.319, 0.086, -9.092], [-0.754, 7.148, -9.083], [-5.882, 1.385, -8.99], [-5.821, 4.394, -8.964], [-3.238, 2.843, -8.984], [-5.718, -1.53, -8.905], [-0.811, 4.45, -8.905], [-0.948, 1.397, -8.904], [-2.503, 4.376, -8.053], [-4.926, -0.023, -8.064], [-0.049, 8.592, -8.053], [-4.994, -2.871, -7.674], [-0.002, 5.746, -7.688], [-2.48, 1.443, -7.688], [-4.034, 4.343, -6.758], [-4.188, 1.323, -6.768], [-6.728, 2.963, -6.76], [-1.718, 5.654, -6.729], [-4.211, -1.337, -6.733], [-1.544, 0.002, -6.731], [-6.707, -3.015, -6.713], [-6.495, 0.016, -6.721], [-1.749, 2.998, -6.718], [0.0, 2.88, -5.898], [-2.491, -1.438, -5.894], [-4.984, 2.875, -5.914], [-4.991, -0.004, -5.289], [-7.476, -4.308, -5.283], [-2.485, 4.312, -5.285], [-3.254, -0.129, -4.482], [-0.758, 1.572, -4.476], [-3.477, 2.878, -4.491], [-5.738, 4.18, -4.49], [-3.246, 5.88, -4.481], [-5.965, -1.441, -4.478], [-0.752, 4.187, -4.478], [-5.736, 1.572, -4.492], [-0.976, 7.2, -4.48], [-2.492, 1.439, -3.657], [-4.984, -2.878, -3.657], [0.0, 5.755, -3.657], [0.0, 2.878, -3.064], [-2.492, -1.439, -3.064], [-4.984, 2.878, -3.064], [-6.72, 0.128, -2.24], [-1.736, 2.75, -2.24], [-6.498, -2.878, -2.24], [-1.736, 0.128, -2.24], [-4.228, -1.567, -2.24], [-1.513, 5.755, -2.24], [-4.228, 4.445, -2.24], [-6.72, 2.75, -2.24], [-4.005, 1.439, -2.24], [-4.984, 0.0, -1.417], [-7.476, -4.316, -1.417], [-2.492, 4.316, -1.417], [-2.492, 1.439, -0.823], [-4.984, 5.755, -0.823], [-7.476, 1.439, -0.823], [-0.757, 1.311, 0.0], [-5.741, -1.311, 0.0], [-0.979, 4.316, 0.0], [-3.249, 5.627, 0.0], [-0.757, 7.322, 0.0], [-3.471, 0.0, 0.0], [-5.741, 1.311, 0.0], [-3.249, 3.006, 0.0], [-5.963, 4.316, 0.0], [0.0, 2.878, 0.823], [-2.492, -1.439, 0.823], [-4.984, 2.878, 0.823], [-4.984, 0.0, 1.417], [-7.476, -4.316, 1.417], [-2.492, 4.316, 1.417], [-4.228, 1.567, 2.24], [-6.72, -0.128, 2.24], [-4.005, -1.439, 2.24], [-6.72, -2.75, 2.24], [-1.736, -0.128, 2.24], [-6.498, 2.878, 2.24], [-1.736, 5.884, 2.24], [-4.228, 4.188, 2.24], [-1.513, 2.878, 2.24], [-2.492, 1.439, 3.064], [-4.984, -2.878, 3.064], [0.0, 5.755, 3.064], [0.0, 2.878, 3.657], [-2.492, -1.439, 3.657], [-4.984, 2.878, 3.657], [-5.742, -1.569, 4.49], [-3.245, 0.126, 4.488], [-5.966, 1.445, 4.49], [-0.757, 7.064, 4.492], [-5.74, 4.445, 4.491], [-0.979, 1.438, 4.489], [-3.251, 2.745, 4.486], [-0.755, 4.447, 4.489], [-3.471, 5.756, 4.488], [-4.984, 0.003, 5.298], [-7.477, -4.317, 5.304], [-2.493, 4.314, 5.297], [-2.488, 1.43, 5.904], [-4.984, -2.878, 5.902], [-0.005, 5.764, 5.904], [-1.737, 3.005, 6.719], [-6.492, 0.005, 6.721], [-4.01, 4.314, 6.73], [-1.74, 5.637, 6.735], [-4.222, 1.301, 6.726], [-6.725, -3.008, 6.73], [-4.23, -1.313, 6.732], [-1.506, -0.009, 6.742], [-6.717, 3.014, 6.747], [-7.474, -1.431, 7.501], [-4.974, 2.865, 7.53], [-2.503, -1.435, 7.553], [-2.506, 4.322, 8.138], [-4.98, -0.016, 8.143], [-7.466, -4.31, 8.153], [-0.762, 4.21, 8.936], [-5.75, 1.577, 8.952], [-3.463, 2.88, 8.971], [-5.959, -1.475, 8.966], [-3.238, -0.123, 8.982], [-3.252, 5.861, 9.008], [-0.803, 1.538, 8.993], [-5.743, 4.244, 9.03], [-0.955, 7.186, 9.027], [-7.464, 1.436, 9.834], [-2.52, 1.437, 9.921], [-4.975, -2.864, 9.978], [-0.056, 2.858, 10.249], [-4.97, 2.914, 10.31], [-2.467, 7.14, 10.355], [-6.691, 0.072, 11.052], [-4.044, 1.488, 11.17], [-4.158, -1.571, 11.187], [-1.693, 2.777, 11.22], [-6.658, 2.806, 11.237], [-1.565, 5.728, 11.324], [-4.285, 4.374, 11.336], [-1.774, 0.046, 11.3], [-6.604, -2.772, 11.321], [-4.939, -0.014, 11.704], [-2.564, 4.256, 11.944], [-0.027, 0.029, 11.95], [-0.106, 4.88, 12.71], [-2.69, 0.548, 13.045], [-6.296, -1.904, 13.11], [-6.202, 2.535, 13.167], [-1.384, 2.774, 13.784], [-4.959, 4.668, 13.824], [-1.31, 6.959, 13.811], [-5.193, 0.367, 14.083], [-7.526, -3.838, 14.484], [-3.819, 2.502, 14.646], [-3.826, -1.712, 14.501], [-7.623, 0.488, 14.972], [-2.649, 4.773, 15.32], [-2.55, 0.421, 15.544], [-6.319, -1.716, 15.591], [-6.275, 2.629, 15.63], [-5.027, 0.489, 16.584], [-1.365, 2.677, 16.333], [-5.053, 4.783, 16.367], [-1.313, 6.833, 16.274], [-7.589, -3.85, 17.124], [-3.796, -1.7, 17.121], [-7.493, 0.425, 17.388], [-3.808, 2.647, 17.296], [-6.254, -1.755, 18.129], [-2.601, 0.494, 18.109], [-6.276, 2.645, 18.17], [-2.559, 4.797, 17.953], [-1.318, 6.961, 18.736], [-5.008, 4.76, 18.961], [-1.322, 2.653, 18.938], [-5.056, 0.478, 19.088], [-7.543, -3.848, 19.667], [-3.771, -1.69, 19.667], [-7.557, 0.53, 19.84], [-3.795, 2.615, 19.956], [-2.571, 4.78, 20.581], [-6.263, 2.676, 20.719], [-2.547, 0.486, 20.67], [-6.29, -1.671, 20.661], [-1.308, 6.927, 21.164], [-4.987, 4.797, 21.551], [-1.364, 2.65, 21.531], [-5.039, 0.562, 21.619]]}, "structure_relaxed_in_r2scan": {"lattice_angstrom": [[0.0, 8.633, 0.0], [-7.476, -4.317, 0.0], [-1.301, -4.541, 35.39]], "species": ["Pd", "Pd", "Pd", "Pd", "Cu", "Cu", "Cu", "Cu", "Pd", "Pd", "Pd", "Pd", "Cu", "Cu", "Cu", "Ga", "Ga", "Ga", "O", "O", "O", "O", "O", "O", "O", "O", "O", "Ga", "Ga", "Ga", "Ga", "Ga", "Ga", "O", "O", "O", "O", "O", "O", "O", "O", "O", "Ga", "Ga", "Ga", "Ga", "Ga", "Ga", "O", "O", "O", "O", "O", "O", "O", "O", "O", "Ga", "Ga", "Ga", "Ga", "Ga", "Ga", "O", "O", "O", "O", "O", "O", "O", "O", "O", "Ga", "Ga", "Ga", "Ga", "Ga", "Ga", "O", "O", "O", "O", "O", "O", "O", "O", "O", "Ga", "Ga", "Ga", "Ga", "Ga", "Ga", "O", "O", "O", "O", "O", "O", "O", "O", "O", "Ga", "Ga", "Ga", "Ga", "Ga", "Ga", "O", "O", "O", "O", "O", "O", "O", "O", "O", "Ga", "Ga", "Ga", "Ga", "Ga", "Ga", "O", "O", "O", "O", "O", "O", "O", "O", "O", "Ga", "Ga", "Ga", "Ga", "Ga", "Ga", "O", "O", "O", "O", "O", "O", "O", "O", "O", "Ga", "Ga", "Ga", "Ga", "Ga", "Ga", "O", "O", "O", "O", "O", "O", "O", "O", "O", "Ga", "Ga", "Ga", "Cu", "Cu", "Cu", "Cu", "Pd", "Pd", "Pd", "Pd", "Cu", "Cu", "Cu", "Cu", "Pd", "Pd", "Pd", "Pd", "Cu", "Cu", "Cu", "Cu", "Pd", "Pd", "Pd", "Pd", "Cu", "Cu", "Cu", "Cu", "Pd", "Pd", "Pd", "Pd", "Cu", "Cu", "Cu", "Cu", "Pd", "Pd", "Pd", "Pd", "Cu", "Cu", "Cu", "Cu"], "cartesian_positions_angstrom": [[-6.258, 5.019, -13.105], [-6.224, 0.709, -13.203], [-2.486, 2.916, -13.2], [-2.508, 7.198, -12.626], [-1.301, 0.762, -12.189], [-4.997, -1.474, -12.071], [-1.212, 5.073, -12.119], [-4.977, 2.87, -12.162], [-0.011, 2.896, -11.784], [-3.694, 4.987, -11.286], [-3.811, 0.707, -11.323], [0.017, 7.293, -11.34], [-6.201, -3.394, -10.677], [-6.397, 0.691, -10.748], [-2.371, 2.76, -10.741], [-2.491, -1.445, -9.784], [-4.981, 2.878, -9.685], [-7.48, -1.432, -9.372], [-3.399, 5.72, -9.035], [-3.313, 0.078, -9.051], [-0.764, 7.149, -9.047], [-5.883, 1.382, -8.965], [-5.824, 4.396, -8.941], [-3.237, 2.846, -8.96], [-5.729, -1.527, -8.865], [-0.807, 4.438, -8.867], [-0.943, 1.403, -8.869], [-2.5, 4.372, -8.034], [-4.93, -0.023, -8.044], [-0.048, 8.596, -8.034], [-4.989, -2.873, -7.669], [-0.002, 5.75, -7.682], [-2.485, 1.44, -7.683], [-4.036, 4.341, -6.742], [-4.19, 1.324, -6.752], [-6.729, 2.964, -6.745], [-1.716, 5.654, -6.709], [-4.214, -1.339, -6.711], [-1.547, 0.003, -6.712], [-6.7, -3.016, -6.691], [-6.5, 0.02, -6.701], [-1.753, 2.992, -6.697], [-0.0, 2.878, -5.898], [-2.492, -1.439, -5.887], [-4.985, 2.875, -5.909], [-4.993, -0.006, -5.286], [-7.476, -4.305, -5.28], [-2.484, 4.311, -5.281], [-3.257, -0.127, -4.476], [-0.759, 1.57, -4.47], [-3.477, 2.878, -4.485], [-5.74, 4.182, -4.483], [-3.245, 5.876, -4.474], [-5.964, -1.442, -4.472], [-0.754, 4.189, -4.472], [-5.736, 1.569, -4.485], [-0.974, 7.201, -4.474], [-2.492, 1.439, -3.657], [-4.984, -2.878, -3.657], [0.0, 5.755, -3.657], [0.0, 2.878, -3.064], [-2.492, -1.439, -3.064], [-4.984, 2.878, -3.064], [-6.72, 0.128, -2.24], [-1.736, 2.75, -2.24], [-6.498, -2.878, -2.24], [-1.736, 0.128, -2.24], [-4.228, -1.567, -2.24], [-1.513, 5.755, -2.24], [-4.228, 4.445, -2.24], [-6.72, 2.75, -2.24], [-4.005, 1.439, -2.24], [-4.984, 0.0, -1.417], [-7.476, -4.316, -1.417], [-2.492, 4.316, -1.417], [-2.492, 1.439, -0.823], [-4.984, 5.755, -0.823], [-7.476, 1.439, -0.823], [-0.757, 1.311, 0.0], [-5.741, -1.311, 0.0], [-0.979, 4.316, 0.0], [-3.249, 5.627, 0.0], [-0.757, 7.322, 0.0], [-3.471, 0.0, 0.0], [-5.741, 1.311, 0.0], [-3.249, 3.006, 0.0], [-5.963, 4.316, 0.0], [0.0, 2.878, 0.823], [-2.492, -1.439, 0.823], [-4.984, 2.878, 0.823], [-4.984, 0.0, 1.417], [-7.476, -4.316, 1.417], [-2.492, 4.316, 1.417], [-4.228, 1.567, 2.24], [-6.72, -0.128, 2.24], [-4.005, -1.439, 2.24], [-6.72, -2.75, 2.24], [-1.736, -0.128, 2.24], [-6.498, 2.878, 2.24], [-1.736, 5.884, 2.24], [-4.228, 4.188, 2.24], [-1.513, 2.878, 2.24], [-2.492, 1.439, 3.064], [-4.984, -2.878, 3.064], [0.0, 5.755, 3.064], [0.0, 2.878, 3.657], [-2.492, -1.439, 3.657], [-4.984, 2.878, 3.657], [-5.742, -1.567, 4.482], [-3.246, 0.125, 4.483], [-5.964, 1.444, 4.484], [-0.756, 7.068, 4.484], [-5.741, 4.443, 4.484], [-0.977, 1.437, 4.482], [-3.251, 2.748, 4.479], [-0.756, 4.445, 4.482], [-3.471, 5.756, 4.482], [-4.984, 0.002, 5.3], [-7.476, -4.317, 5.304], [-2.493, 4.314, 5.296], [-2.488, 1.43, 5.9], [-4.984, -2.878, 5.899], [-0.004, 5.763, 5.899], [-1.735, 3.004, 6.706], [-6.492, 0.006, 6.709], [-4.008, 4.315, 6.718], [-1.74, 5.638, 6.721], [-4.224, 1.302, 6.711], [-6.724, -3.01, 6.717], [-4.229, -1.314, 6.72], [-1.507, -0.011, 6.727], [-6.716, 3.011, 6.737], [-7.472, -1.433, 7.493], [-4.971, 2.866, 7.524], [-2.504, -1.435, 7.546], [-2.502, 4.32, 8.131], [-4.98, -0.015, 8.141], [-7.465, -4.314, 8.144], [-0.754, 4.212, 8.91], [-5.761, 1.577, 8.93], [-3.464, 2.874, 8.941], [-5.954, -1.48, 8.94], [-3.234, -0.119, 8.953], [-3.253, 5.861, 8.98], [-0.798, 1.536, 8.964], [-5.746, 4.24, 9.012], [-0.951, 7.184, 9.006], [-7.468, 1.436, 9.843], [-2.515, 1.435, 9.908], [-4.973, -2.868, 9.973], [-0.046, 2.857, 10.227], [-4.971, 2.908, 10.296], [-2.464, 7.142, 10.339], [-6.688, 0.068, 11.039], [-4.048, 1.477, 11.132], [-4.158, -1.557, 11.146], [-1.696, 2.781, 11.146], [-6.652, 2.81, 11.23], [-1.557, 5.716, 11.273], [-4.264, 4.375, 11.279], [-1.772, 0.051, 11.269], [-6.599, -2.769, 11.292], [-4.937, -0.014, 11.714], [-2.556, 4.239, 11.94], [-0.027, 0.04, 11.957], [-0.102, 4.869, 12.704], [-2.664, 0.547, 13.055], [-6.314, -1.878, 13.115], [-6.199, 2.534, 13.173], [-1.41, 2.79, 13.794], [-4.998, 4.684, 13.851], [-1.305, 6.959, 13.803], [-5.181, 0.373, 14.084], [-7.552, -3.816, 14.477], [-3.839, 2.516, 14.652], [-3.826, -1.704, 14.509], [-7.625, 0.493, 14.971], [-2.659, 4.777, 15.336], [-2.565, 0.434, 15.544], [-6.322, -1.71, 15.597], [-6.281, 2.636, 15.636], [-5.035, 0.49, 16.578], [-1.366, 2.683, 16.349], [-5.059, 4.786, 16.39], [-1.319, 6.85, 16.267], [-7.589, -3.84, 17.106], [-3.795, -1.696, 17.118], [-7.499, 0.434, 17.384], [-3.811, 2.651, 17.295], [-6.258, -1.743, 18.131], [-2.601, 0.494, 18.104], [-6.287, 2.652, 18.168], [-2.564, 4.796, 17.968], [-1.328, 6.962, 18.732], [-5.014, 4.766, 18.972], [-1.322, 2.65, 18.945], [-5.059, 0.495, 19.087], [-7.542, -3.852, 19.659], [-3.783, -1.675, 19.666], [-7.563, 0.537, 19.833], [-3.79, 2.626, 19.959], [-2.579, 4.787, 20.586], [-6.255, 2.667, 20.721], [-2.553, 0.489, 20.666], [-6.301, -1.669, 20.667], [-1.301, 6.933, 21.17], [-4.993, 4.79, 21.554], [-1.376, 2.657, 21.529], [-5.034, 0.552, 21.615]]}}], "notes_on_the_results": {"known_limit": "This design's search didn't favour stoichiometric faces."}, "run_times": ["structure search with the learned potential PET-MAD (209 atoms): 1,194 s on 16 vCPUs (AMD EPYC).", "r²SCAN relaxation in our DFT code (209 atoms): 370 s on 16 vCPUs (AMD EPYC).", "r²SCAN single point in our DFT code (209 atoms): 1,697 s on 16 vCPUs (AMD EPYC)."]}